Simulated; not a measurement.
{"formula": "Th2PbC", "space_group": "R-3m", "property": "Bader charges", "method": {"name": "r²SCAN, with Bader's analysis of the density", "program": "our DFT code", "known_error": "In our tests on over 100 crystals, our DFT code's and VASP's mean charges of an element differed by 0.01 e in the median, and by about 0.3 e at most, in perchlorates, where our DFT code's match a calculation with all the electrons."}, "notes": ["A Bader charge is not an oxidation state: in a salt it's usually smaller, and in an alloy it also counts how the atoms share the space.", "Our own script averages the atoms' charges, and gives any maximum of the density on a bond between two like atoms of a non-metal or metalloid to those atoms.", "Electrons between the atoms, as in an electride, count as an atom's unless the density has a maximum there.", "The values leave out spin–orbit coupling."], "structure": {"cell": {"a": 3.768, "c": 24.948}, "sites": [["Th", "6c", 0, 0, 0.224], ["Pb", "3a", 0, 0, 0], ["C", "3b", 0, 0, 0.5]], "relaxed_in": "r²SCAN", "starting_structure": "a calculated one from the Alexandria database"}, "values": {"mean_charges_e": {"Th": 1.58, "Pb": -0.99, "C": -2.16}, "mean_basin_volumes_Å3": {"Th": 24.6, "Pb": 36.7, "C": 16.4}}, "ground_state": {"method": "r²SCAN", "program": "our DFT code", "energy_above_hull_meV_per_atom": 8, "magnetic_order": "none"}, "run_times": {"this_property": ["Our DFT code, r²SCAN single point with Bader charges (4 atoms, 2,700 k-points): 41 s on 4 vCPUs (Intel Xeon)."]}}